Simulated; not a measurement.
{"formula": "Mo2FeB2", "space_group": "Immm", "property": "relaxed structure and formation energy", "method": {"name": "r²SCAN", "program": "dft", "known_error": "On magnetic metals in our tests, it missed measured formation enthalpies by 0.08 eV per atom and volumes by 2% on average. Its competing phases and elements may have used any of our builds. Put on one zero, their energies agreed within 0.13 meV per atom in nine of ten, but about one magnetic run in fifty ended in another state."}, "notes": ["A learned potential took the relaxation's first steps, and DFT finished it. No distortion of lower symmetry was looked for, except any that an order of spins or orbitals brings, so the crystal may be unstable against one.", "The hull is built from a list of measured and predicted phases of these elements, in the same method. Most of those were relaxed by a learned potential and then loosely by DFT, which in a few left the potential's cell as it was.", "In our tests the cohesive energies of 22 transition metals missed by 0.4 eV per atom on average, and a compound carries its elements' errors in proportion.", "The states at the Fermi level are averaged over about 0.1 eV.", "The formation energy is relative to bcc Mo, ferromagnetic bcc Fe and α-rhombohedral B.", "r²SCAN puts the magnetic metals Cr, Fe and Co too low in energy beside many of their compounds, so one that has been made can seem unstable, most of all where that element is among its competing phases. In our tests, the formation energies of CoSb, Co₂P, Zr₂Co, HfCo₂, FeGe, FeSi and Cr₃Si lay about 0.1 to 0.2 eV per atom above measured ones, but those of Pt's alloys with Cr or Fe (CrPt₃, FePt, FePt₃ and Fe₃Pt) lay about as far below.", "A non-collinear magnetic order, of which none was calculated, may be lower.", "r²SCAN can give a metal moments that are too large, or that the real one lacks, and can choose the wrong order."], "caution": "Some of these results are doubtful; see the notes after them.", "values": {"formation_energy_eV_per_atom": -0.41, "energy_above_hull_meV_per_atom": 41, "cohesive_energy_eV_per_atom": 6.07, "band_gap_eV": 0.0, "states_at_fermi_level_per_eV_per_atom": 0.39, "unenhanced_sommerfeld_coefficient_mJ_per_K2_per_mol_of_atoms": 0.93, "density_g_per_cm3": 8.64, "volume_Å3_per_atom": 10.36, "magnetic_order": "antiferromagnetic", "kind_of_order_is_decided_in_this_method": true, "net_moment_μB_per_formula_unit": 0.0, "dimensions_of_bonding": 3, "is_polar": false, "nearest_neighbours_Å": {"B–B": 1.82, "Fe–B": 2.11, "Mo–B": 2.32}, "neighbours": {"Mo": "6 B (4 at 2.32 and 2 at 2.55 Å), 4 Fe (2 at 2.63 and 2 at 2.74 Å) and 7 Mo (4 at 2.88, 1 at 2.90 and 2 at 3.12 Å)", "Fe": "4 B at 2.11 Å and 8 Mo (4 at 2.63 and 4 at 2.74 Å)", "B": "1 B at 1.82 Å, 2 Fe at 2.11 Å and 6 Mo (4 at 2.32 and 2 at 2.55 Å)"}, "shortest_distances_of_other_pairs_Å": {"Fe–Fe": 3.12}, "lowest_mixture_of_other_formulas": [{"formula": "MoB", "space_group": "I4_1/amd", "share_of_atoms": 0.8, "formation_energy_eV_per_atom": -0.525, "structure_is_from": "the Materials Project"}, {"formula": "Fe", "share_of_atoms": 0.2}], "energy_above_that_mixture_meV_per_atom": 10}, "measured": ["Measured on Mo2FeB2 (P4/mbm): density 8.441 g/cm³.", "Measured on FeB2Mo2 (P4/mbm): volume 10.60 Å³/atom (diffraction)."], "structure": {"cell": {"a": 3.122, "b": 4.645, "c": 7.141}, "sites": [["Mo", "4i", 0, 0, 0.2968], ["Fe", "2b", 0, 0.5, 0.5], ["B", "4g", 0, 0.3042, 0]], "relaxed_in": "r²SCAN", "before_relaxation": {"source": "a calculated one from the Open Quantum Materials Database", "space_group": "Immm", "cell": {"a": 3.148, "b": 4.587, "c": 7.156}, "sites": [["Mo", "4i", 0, 0, 0.2975], ["Fe", "2b", 0, 0.5, 0.5], ["B", "4g", 0, 0.2963, 0]]}}, "notes_on_the_results": {"notes": ["The crystal lies 41 meV per atom above another structure of this formula, one from the Materials Project in space group P4/mbm. That structure has a formation energy of −0.451 eV per atom and 10.5 Å³ per atom, and is listed with 10 atoms in its primitive cell. On its own mesh of k-points, that structure's gap is zero in r²SCAN.", "The relaxed crystal is itself among the listed phases, one built by analogy with a form of W₂FeB₂.", "In its magnetic order, a distortion strains the crystal by up to 0.2% and shifts atoms by up to 0.01 Å, which is averaged out in the structure that is given."]}, "run_times": {"relaxation_and_ground_state": ["The learned potential PET-OMat, first guess at the structure, which DFT may not use (5 atoms): 10 s on 4 vCPUs (Intel Xeon).", "r²SCAN single point, 10 runs: from 6 s (5 atoms, 864 k-points, light settings) to 24 s (5 atoms, 2,048 k-points, spin-polarised) on 4 vCPUs, summing to 2.2 min.", "r²SCAN single point, 13 runs (spin-polarised): from 8 s (10 atoms, 576 k-points, light settings) to 37 s (20 atoms, 288 k-points, light settings) on 16 vCPUs (AMD EPYC), summing to 3.4 min.", "r²SCAN relaxation, 5 runs (spin-polarised, 6 steps): from 8 s (5 atoms, 768 k-points) to 25 s (20 atoms, 192 k-points) on 16 vCPUs (AMD EPYC), summing to 76 s.", "r²SCAN single point with band energies (10 atoms, 1,024 k-points, bands at 571 k-points, spin-polarised): 19 s on 16 vCPUs (AMD EPYC).", "Together these used 90 vCPU-minutes."]}}